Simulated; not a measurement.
{"formula": "GdRu2B2", "space_group": "Fddd", "property": "phonon spectrum", "method": {"name": "harmonic phonons by finite displacements in r²SCAN", "program": "The DFT code for the forces and phonopy 4.13 for the interpolation, with our own scripts for the force constants and sums", "known_error": "In our tests on crystals that r²SCAN makes magnetic metals, the highest optical frequency at Γ, without any longitudinal shift, was typically 4% from the measured one and at worst 19% (12 crystals), but it gave a stable ferromagnet (hcp Co) a large imaginary mode in two programs."}, "notes": ["The force constants are from frozen waves at 5 distinct wavevectors, on a superlattice that is at least 11 Å across.", "The electrons are smeared by 0.15 eV, which weakens any anomaly that comes from the Fermi surface.", "The sums over the modes are given whether or not the crystal survives to each temperature, and leave out anharmonicity, thermal expansion, the electrons' part and the spins' part.", "The k-points can move a metal's low modes far: in our tests a denser mesh raised one by half in one metal, and made a large imaginary one real in another.", "An instability that the Fermi surface causes between the calculated wavevectors could be missed, as could a weak one to a uniform strain.", "The Debye temperature is that of a Debye spectrum with the same mean frequency, and can lie far from the usual one, which rests on the sound waves.", "The dispersion's lines are in the reciprocal axes of the conventional cell, and run from Γ up to the wave that doubles the primitive cell. A point with * is interpolated, which is least sure for the lowest branches, and can make a real mode imaginary.", "Wavevectors q are in the reciprocal axes of the conventional cell.", "The remaining notes are on the crystal's structure and ground state.", "r²SCAN can choose the wrong magnetic order in a metal."], "caution": "The crystal's structure or ground state is in some doubt; see the notes after the results.", "values": {"has_imaginary_modes": false, "highest_frequency_cm-1": 780, "optical_frequencies_at_gamma_cm-1": [51, 81, 97, 99, 121, 122, 132, 150, 162, 173, 227, 248, 256, 265, 302, 349, 365, 386, 399, 501, 517, 522, 562, 699, 701, 702, 780], "frequencies_at_zone_boundary_cm-1": {"q = (0, 1, 0)": [55, 55, 72, 72, 98, 98, 108, 108, 133, 133, 170, 170, 187, 187, 245, 245, 272, 272, 335, 335, 402, 402, 499, 499, 544, 544, 684, 684, 735, 735], "q = (0, 0, 1)": [59, 59, 76, 76, 85, 85, 100, 100, 136, 136, 171, 171, 195, 195, 220, 220, 281, 281, 385, 385, 398, 398, 491, 491, 539, 539, 697, 697, 746, 746], "q = (1/2, 1/2, 1/2)": [62, 65, 76, 78, 88, 106, 112, 114, 135, 143, 156, 173, 175, 206, 224, 236, 260, 283, 353, 383, 395, 407, 505, 510, 526, 542, 691, 714, 724, 743], "q = (1, 0, 0)": [68, 68, 89, 89, 97, 97, 117, 117, 158, 158, 164, 164, 200, 200, 213, 213, 256, 256, 392, 392, 396, 396, 526, 526, 529, 529, 696, 696, 740, 740]}, "dispersion_cm-1": {"(ζ, 0, 0)": {"ζ = 0": [0, 0, 0, 51, 81, 97, 99, 121, 122, 132, 150, 162, 173, 227, 248, 256, 265, 302, 349, 365, 386, 399, 501, 517, 522, 562, 699, 701, 702, 780], "ζ = 1/2*": [54, 62, 87, 88, 92, 94, 116, 125, 134, 141, 155, 158, 175, 212, 218, 236, 265, 284, 371, 372, 399, 404, 515, 517, 521, 547, 685, 719, 724, 751], "ζ = 1": [68, 68, 89, 89, 97, 97, 117, 117, 158, 158, 164, 164, 200, 200, 213, 213, 256, 256, 392, 392, 396, 396, 526, 526, 529, 529, 696, 696, 740, 740]}, "(0, ζ, 0)": {"ζ = 0": [0, 0, 0, 51, 81, 97, 99, 121, 122, 132, 150, 162, 173, 227, 248, 256, 265, 302, 349, 365, 386, 399, 501, 517, 522, 562, 699, 701, 702, 780], "ζ = 1/2*": [18, 39, 72, 88, 101, 102, 108, 114, 130, 134, 136, 148, 171, 230, 237, 254, 260, 293, 340, 350, 393, 403, 498, 512, 524, 560, 684, 695, 717, 764], "ζ = 1": [55, 55, 72, 72, 98, 98, 108, 108, 133, 133, 170, 170, 187, 187, 245, 245, 272, 272, 335, 335, 402, 402, 499, 499, 544, 544, 684, 684, 735, 735]}, "(0, 0, ζ)": {"ζ = 0": [0, 0, 0, 51, 81, 97, 99, 121, 122, 132, 150, 162, 173, 227, 248, 256, 265, 302, 349, 365, 386, 399, 501, 517, 522, 562, 699, 701, 702, 780], "ζ = 1/2*": [29, 31, 58, 68, 94, 95, 111, 112, 115, 138, 140, 170, 179, 214, 237, 247, 267, 295, 364, 381, 394, 396, 494, 506, 526, 555, 699, 699, 714, 772], "ζ = 1": [59, 59, 76, 76, 85, 85, 100, 100, 136, 136, 171, 171, 195, 195, 220, 220, 281, 281, 385, 385, 398, 398, 491, 491, 539, 539, 697, 697, 746, 746]}}, "density_of_states": {"bin_width_cm-1": 40, "percent_of_modes": [1, 10, 15, 11, 8, 7, 7, 2, 3, 7, 4, 0, 7, 7, 0, 0, 0, 7, 5, 1]}, "mean_frequency_cm-1": 306, "mean_frequency_by_element_cm-1": {"Gd": 94, "Ru": 196, "B": 521}, "debye_temperature_of_the_mean_frequency_K": 586, "widest_gap_cm-1": 119, "branch_groups": [{"branches": 18, "range_cm-1": [0, 302], "kinetic_energy_percent": {"Ru": 63, "Gd": 33}}, {"branches": 4, "range_cm-1": [334, 408], "kinetic_energy_percent": {"B": 92}}, {"branches": 4, "range_cm-1": [490, 562], "kinetic_energy_percent": {"B": 95}}, {"branches": 4, "range_cm-1": [681, 780], "kinetic_energy_percent": {"B": 96}}], "zero_point_energy_meV_per_atom": 56.8, "vibrational_free_energy_meV_per_atom": {"50 K": 56, "100 K": 54, "200 K": 40, "298 K": 18, "600 K": -88, "1000 K": -284}, "vibrational_entropy_J_per_K_mol_atoms": {"50 K": 2.7, "100 K": 8.3, "200 K": 17.9, "298 K": 25.3, "600 K": 40.7, "1000 K": 52.9}, "isochoric_heat_capacity_J_per_K_mol_atoms": {"50 K": 5.3, "100 K": 10.8, "200 K": 16.9, "298 K": 20.1, "600 K": 23.4, "1000 K": 24.4}, "isochoric_specific_heat_at_298_K_J_per_g_K": 0.264, "mean_on_site_force_constant_N_per_m": {"Gd": 93, "Ru": 292, "B": 190}, "rms_displacement_along_one_axis_at_298_K_Å": {"Gd": 0.088, "Ru": 0.071, "B": 0.086}, "rms_displacement_along_one_axis_at_0_K_Å": {"Gd": 0.036, "Ru": 0.034, "B": 0.06}, "rms_displacement_by_axis_at_298_K_Å": {"Gd": {"a": 0.096, "b": 0.072, "c": 0.094}, "Ru": {"a": 0.071, "b": 0.074, "c": 0.067}, "B": {"a": 0.095, "b": 0.078, "c": 0.086}}}, "structure": {"origin_choice": 2, "cell": {"a": 6.58, "b": 8.953, "c": 9.785}, "sites": [["Gd", "8a", 0.125, 0.125, 0.125], ["Ru", "16g", 0.125, 0.125, 0.487], ["B", "16f", 0.125, 0.4382, 0.125]], "relaxed_in": "r²SCAN", "starting_structure": "a calculated one from the Materials Project"}, "ground_state": {"method": "r²SCAN", "program": "dft", "energy_above_hull_meV_per_atom": 0, "magnetic_order": "ferromagnetic", "kind_of_order_is_decided_in_this_method": false}, "notes_on_the_results": {"notes": ["The zone's boundary is listed only where a wave doubles the cell. The softest mode there has 56% of its kinetic energy on Gd and 37% on Ru.", "The forces are those of its calculated ferromagnetic order at 0 K.", "The remaining notes are on the crystal's structure and ground state.", "The magnetic order is undecided, since the lowest states are too close to rank with confidence."]}, "run_times": {"this_property": ["r²SCAN single point, 41 runs (spin-polarised): from 38 s (10 atoms, 768 k-points) to 6.3 min (20 atoms, 384 k-points) on 16 vCPUs, summing to 2.2 h.", "phonopy, phonon spectrum and thermal properties from given force constants (10 atoms): 2 s on 4 vCPUs (AMD EPYC).", "phonopy, phonon density of states from given force constants (10 atoms): 2 s on 4 vCPUs (AMD EPYC).", "phonopy, phonon dispersion from given force constants (10 atoms): 1 s on 4 vCPUs (AMD EPYC).", "Together these used 35 vCPU-hours."]}}